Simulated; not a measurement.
{"formula": "YZn5", "space_group": "P6/mmm", "property": "surface energy and work function", "of": {"face": "(1 0 -1 0)", "terminations": ["YZn, with Zn at 1.52 Å beneath it as cut", "Zn, with 2 Zn at 0.76 Å beneath it as cut"]}, "method": {"name": "r²SCAN on a slab", "program": "dft", "known_error": "In our r²SCAN tests, work functions were 0.2 eV too low on average and up to 0.7 (37 faces of 16 crystals), and five elements' mean surface energies within 21% of measurement; compounds' are untested."}, "notes": ["The surface stress is rough: in our test on one face of a metal, it went from 0.8 to 1.9 N/m with the mesh and the thickness.", "The cut breaks 32.2 Y–Zn (3.04 to 3.35 Å) and 23.0 Zn–Zn (2.56 to 3.04 Å) bonds per nm², for the two new faces together.", "The slab's two sides differ, so its energy and stress are their means, and any pair of numbers is in the order of the terminations.", "The slab is bare and stoichiometric. A learned potential (PET-OMat) chose its cut and starting positions, from which r²SCAN relaxed it, with its middle held. A reconstruction may have been missed, and no other thickness was tried."], "values": {"mean_surface_energy_J_per_m2": 1.33, "work_function_eV": [3.6, 4.28], "mean_tensile_surface_stress_averaged_over_directions_N_per_m": 1.0, "outer_atoms_move_out_from_slab_middle_A": [{"Zn": 0.03, "Y": -0.14}, {"Zn": -0.12}]}, "structure": {"cell": {"a": 5.274, "c": 4.122}, "sites": [["Y", "1a", 0, 0, 0], ["Zn", "2c", "1/3", "2/3", 0], ["Zn", "3g", 0.5, 0, 0.5]], "relaxed_in": "r²SCAN", "starting_structure": "a calculated one from the Materials Project", "slab": {"atoms": 18, "thickness_A": 13.7, "surface_cell": {"a": 4.12, "b": 5.27, "gamma": 90.0}}}, "ground_state": {"method": "r²SCAN", "program": "dft", "energy_above_hull_meV_per_atom": 0, "magnetic_order": "none"}, "notes_on_the_results": {"notes": ["Another cut of this face gives 1.39 J/m², as the mean of its two sides."]}, "run_times": {"this_property": ["The learned potential PET-OMat, first guess at the structure, which DFT may not use (6 atoms): 9 s on 4 vCPUs (Intel Xeon).", "The learned potential PET-OMat, screening and relaxations of candidate slabs, 3 runs (at most 112 atoms): from 30 s (1 face) to 4.9 min (12 faces) on 16 vCPUs, summing to 6.1 min.", "r²SCAN relaxation in a fixed cell, 5 runs (cell with vacuum): from 19 s (24 atoms, 49 k-points, 4 steps) to 1.8 min (60 atoms, 24 k-points, 5 steps) on 16 vCPUs (AMD EPYC), summing to 4.7 min.", "r²SCAN single point, 7 runs: from 20 s (24 atoms, 121 k-points, cell with vacuum) to 3.0 min (60 atoms, 54 k-points, cell with vacuum) on 16 vCPUs (AMD EPYC), summing to 7.7 min.", "r²SCAN single point, 3 runs (6 atoms): from 14 s (1,936 k-points) to 48 s (2,310 k-points) on 4 vCPUs (AMD EPYC), summing to 93 s.", "Together these used 5.1 vCPU-hours.", "These runs were for 5 cuts of its faces together."]}}